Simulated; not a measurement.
{"formula": "KMo5O13", "space_group": "P2_1", "property": "a calculation that gave no result", "of": {"calculation": "magnetocrystalline anisotropy", "settings": {"functional": "r2SCAN", "self-consistent": false}}, "method": {"name": "magnetocrystalline anisotropy, for the crystal as relaxed in r²SCAN+U (U = 2.7 eV on Mo)", "program": "dft"}, "notes": ["The remaining notes are on the crystal's structure and ground state.", "The gap in r²SCAN+U may be too narrow, but a U on Mo or W can also open a gap in a crystal that is really a metal.", "r²SCAN+U can choose the wrong magnetic order, or give one to a crystal that really has none.", "With a U, an order of the d orbitals can distort a crystal far more than it really does."], "caution": "The crystal's structure or ground state is in some doubt; see the notes after the results.", "structure": {"cell": {"a": 5.576, "b": 16.884, "c": 5.611, "beta": 107.46}, "sites": [["K", "2a", 0.1301, 0, 0.3578], ["Mo", "2a", 0.014, 0.7497, 0.4846], ["Mo", "2a", 0.2262, 0.3818, 0.2715], ["Mo", "2a", 0.2422, 0.6055, 0.2632], ["Mo", "2a", 0.3752, 0.18, 0.1215], ["Mo", "2a", 0.3959, 0.8216, 0.1076], ["O", "2a", 0.0001, 0.3588, 0.4915], ["O", "2a", 0.0179, 0.6407, 0.4837], ["O", "2a", 0.0694, 0.1189, 0.9936], ["O", "2a", 0.0701, 0.878, 0.9923], ["O", "2a", 0.2036, 0.5, 0.2923], ["O", "2a", 0.2159, 0.2596, 0.2846], ["O", "2a", 0.2346, 0.741, 0.2643], ["O", "2a", 0.2991, 0.2514, 0.8105], ["O", "2a", 0.3159, 0.7499, 0.7991], ["O", "2a", 0.4298, 0.6105, 0.0523], ["O", "2a", 0.4481, 0.3885, 0.0577], ["O", "2a", 0.4889, 0.3781, 0.5715], ["O", "2a", 0.4967, 0.6184, 0.5549]], "relaxed_in": "r²SCAN+U (U = 2.7 eV on Mo)", "starting_structure": "a measured one from the Crystallography Open Database"}, "ground_state": {"method": "r²SCAN+U", "program": "dft", "energy_above_hull_meV_per_atom": 49, "magnetic_order": "ferromagnetic"}, "notes_on_the_results": {"notes": ["The anisotropy is not settled, since in r²SCAN the spins don't keep the calculated order.", "The remaining notes are on the crystal's structure and ground state.", "The crystal's relaxation began in space group Cmcm with 38 atoms in the primitive cell, and didn't keep that symmetry.", "The gap depends on the magnetic order: on the k-points of the final runs in r²SCAN+U, an order with opposed spins at +18.0 meV per magnetic atom has a gap about 0.5 eV wider than the given order's.", "A U works against bonds between atoms of Mo or W, and favours moments in their place. In this crystal, atoms of Mo or W have moments, and their polyhedra share edges or faces. Not all such neighbours really bond. But if these do, their moments, their couplings and the gap may be false, and a form with shorter bonds may be more stable. An oxide may also seem much more stable than it is: of 36 with such moments, the U lowered the energy above the hull in 28, and by over 100 meV per atom in 11."]}, "run_times": {"this_calculation": ["r²SCAN single point with force-theorem magnetic anisotropy, stopped by an error (76 atoms, 20 k-points, spin-polarised): 21 min on 16 vCPUs (AMD EPYC).", "r²SCAN single point, 3 runs (76 atoms, spin-polarised): from 10 min (20 k-points) to 14 min (48 k-points) on 16 vCPUs (AMD EPYC), summing to 38 min.", "Together these used 16 vCPU-hours."]}}